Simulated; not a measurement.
{"formula": "FeRuIrSi", "space_group": "F-43m", "property": "orbital make-up of the electronic states", "method": {"name": "r²SCAN, with Löwdin's projections of the states", "program": "our DFT code", "known_error": "In our tests on 61 crystals, our DFT code and VASP agreed within 0.05 eV on a centre and 1 point on a share nine times in ten, but another choice of orbitals often changes a share by 10 to 60% of itself, and typically moves a centre by 0.1 eV, or by 0.3 for an early metal's d and 0.7 for a metal's p."}, "notes": ["Our DFT code projects the states on free atoms' orbitals, made orthogonal by Löwdin's method, and our own script averages over energy, so counts and shares are approximate.", "A shell's centre is the mean energy of the middle 80% of its filled states, over all its element's atoms, and its marks are the means around their 10% and 90% points. Its count includes its share of the bonds, so a formally empty shell has one too.", "Energies are from the Fermi level, and states are counted down to −12 eV, or −17 for Si 3p. A shell may have gaps between its marks, so its centre is a mean and needn't be a level. Weight in a distant band can pull a mark far out, and the centre too.", "Densities of states are of both spins, and are converged to about 5%, except beside narrow peaks and in dips. Those at the Fermi level are averaged over about 0.1 eV, so beside a steep edge they take in its tail.", "The rest of the states lies in shells that aren't named, such as most elements' outer s, or in no orbital, as between the atoms. Most metals' empty p shells aren't projected on, so their neighbours' counts and shares take in part of that weight.", "These states are calculated without spin–orbit coupling, which would split Ir 5d.", "The remaining notes are on the crystal's structure and ground state.", "r²SCAN puts the magnetic metals Cr, Fe and Co too low in energy beside many of their compounds, so one that has been made can seem unstable, most of all where that element is among its competing phases.", "The magnetic orders were compared without spin–orbit coupling, which is strong on Ru, and can change which is lowest.", "r²SCAN can give a metal moments that are too large, or that the real one lacks, and can choose the wrong order."], "values": {"filled_shells": {"Fe 3d": {"electrons_per_atom": 6.5, "centre_eV": -4.41, "lower_mark_eV": -6.5, "upper_mark_eV": -1.9}, "Ru 4d": {"electrons_per_atom": 7.6, "centre_eV": -3.49, "lower_mark_eV": -6.7, "upper_mark_eV": -1.4}, "Ir 5d": {"electrons_per_atom": 8.1, "centre_eV": -4.35, "lower_mark_eV": -6.9, "upper_mark_eV": -1.8}, "Si 3p": {"electrons_per_atom": 2.9, "centre_eV": -5.82, "lower_mark_eV": -8.1, "upper_mark_eV": -2.7}}, "states_at_the_fermi_level_per_eV_per_atom": 0.53, "mean_states_per_eV_per_atom_in_ranges_from_the_fermi_level": {"−1.5 to 0 eV": 0.34, "−0.3 to 0 eV": 0.26, "0 to 0.3 eV": 0.8, "0 to 1.5 eV": 1.05}, "shares_at_the_fermi_level_percent": {"Fe 3d": 60, "Ir 5d": 15, "Ru 4d": 15, "Si 3p": 5, "the rest": 7}, "states_at_the_fermi_level_per_eV_per_atom_of_its_element": {"Fe 3d": 1.27, "Ru 4d": 0.31, "Ir 5d": 0.31, "Si 3p": 0.097}}, "structure": {"cell": {"a": 5.911}, "sites": [["Fe", "4a", 0, 0, 0], ["Ru", "4c", 0.25, 0.25, 0.25], ["Ir", "4d", 0.75, 0.75, 0.75], ["Si", "4b", 0.5, 0.5, 0.5]], "relaxed_in": "r²SCAN", "starting_structure": "a calculated one from the Alexandria database"}, "ground_state": {"method": "r²SCAN", "program": "our DFT code", "energy_above_hull_meV_per_atom": 28, "magnetic_order": "ferromagnetic"}, "notes_on_the_results": {"notes": ["Within 1.5 eV of the Fermi level the density of states, per eV and atom and averaged over about 0.1 eV, is highest (1.52) at +0.90 eV. It stays above half of that from +0.12 to +1.18 eV. Within 1.5 eV of the Fermi level it is lowest (0.13) at −0.40 eV."]}, "run_times": {"this_property": ["Our DFT code, r²SCAN single point with density of states (4 atoms, 10×10×10 k-mesh, 19×19×19 k-mesh for the density of states, spin-polarised): 34 s on 4 vCPUs (AMD EPYC)."]}}